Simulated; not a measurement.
{"fragment": "cyclo[CH(SiI)CHCHCHCH]", "formula": "SiC5H5I", "face": "δ-Ni₂Si(100)", "about": "Part of a network of reactions for the thermal atomic layer deposition of Ni2Si on itself. The slab was cut from the crystal at rev-vdW-DF2's lattice (a = 5.016, b = 3.715, c = 7.040 Å), and is 6.9 Å thick, with its lowest 44% of atoms held and Ni outermost. In rev-vdW-DF2 it had the lowest surface energy, by only 1 to 3%, of 57 endings of 9 low-index faces that aren't polar, each in its smallest cell, at chemical potentials midway between those of the film's equilibria with its two neighbouring solids. In rev-vdW-DF2's tests of this slab with Cl, CO and an adatom, a finer k-mesh than the energies' moved an energy of adsorption by up to 0.007 eV (0.5%), a wider cell (where the site was the same) by 0.009 eV (0.7%), and more held layers by 0.07 eV (5.0%), where the percentages are of those energies' mean size. The film is taken to be this form of the crystal, though it may grow in another, or be amorphous.", "method": "Plane-wave PAW DFT. rev-vdW-DF2 made the structures and vibrations, from starts that learned potentials proposed, and r²SCAN+rVV10, optB88-vdW and RPBE are single points on those structures. optB88-vdW is close kin to rev-vdW-DF2, so their agreement shows little, and RPBE has no dispersion, so it binds large fragments too weakly. A star marks what is adsorbed. Each fragment is alone in its cell on a clean face, where a film that grows is crowded and rough. Energies are electronic, with no zero-point energy unless they say so. The slab is Ni48Si24, with its lowest 32 atoms held, in a cell of 1.05 nm² by 22.5 Å, with a dipole correction. Its k-mesh is 2×2 shifted for structures and 3×3 for energies, which are extrapolated from a Gaussian smearing of 0.2 eV. Each energy had a search for lower electronic states. rev-vdW-DF2's also tested for a magnet, and the other methods have spin only where it found one. Free molecules and solids were relaxed in rev-vdW-DF2 too, in cells and meshes of their own, and each method has one cutoff for them and the slab. Atoms count as bonded within 1.22 times the sum of their covalent radii plus 0.1 Å, and hollows of different stacking aren't told apart. Wavenumbers are with the slab held still, so by the reduced mass the stretch of a bond to one of its atoms is too low, by up to about half where that atom is much the lighter.", "search": "The learned potential PET-MAD relaxed 112 starts, which were made by docking it at random sites. It then tried 96 changes to the lowest. Another learned potential relaxed 144 more starts. DFT relaxed 5 of the proposed structures.", "known_errors": ["Against 9 binding energies of H, O and small molecules on Ru, Rh and Ir, derived from measurements, the mean absolute error was 0.33 eV (29% of the mean size) in rev-vdW-DF2, 0.49 (43%) in r²SCAN+rVV10, 0.33 (29%) in optB88-vdW and 0.29 (25%) in RPBE. In rev-vdW-DF2, all of them were too strong. RPBE's error is mostly that of NH₃ and two alkanes, which it binds too weakly or not at all. In rev-vdW-DF2, 7 differences between them of over 0.2 eV (0.61 on average) were 25% off, and 100% had the right sign. So rev-vdW-DF2 missed our pass mark (0.2 eV and 25%, with differences under 50% off and 85% right in sign). Trends between faces are barely tested. No measured case had a halogen, a precursor or a large ligand, or was on Mo or a compound.", "A random 75 early fragments were searched again, about three times as hard and from another seed. In rev-vdW-DF2 that found a state over 0.1 eV lower (3% of a mean formation energy) in 6 of them, by at most 0.8 eV. The larger ones among them had had about 50 to 65 starts on PET-MAD, where later ones have 112."], "first_starts_that_became_something_else_on_PET-MAD": {"cyclo[CH(Si)CHCHCHCH]* + I*": 27, "[I][Si]1[CH]2[CH][CH][CH][CH]21*": 14, "[CH]1[CH][CH]2[Si][CH]2[CH]1* + I*": 6, "(Cp)* + I* + Si*": 4, "others": 4}, "formation_energy_eV": {"reaction": "HI(g) + SiH4(g) + 5 CH4(g) → cyclo[CH(SiI)CHCHCHCH]* + 10 H2(g)", "rev-vdW-DF2": 2.4, "r²SCAN+rVV10": 2.87, "optB88-vdW": 2.64, "RPBE": 4.8, "range": "2.40 eV, 76% of their mean size (0.47 eV without RPBE)", "signs": "agree"}, "in_rev-vdW-DF2": {"bonded": "I to 1 Ni; Si to 3 Ni and 2 Si; C to 1 Ni (×4)", "bonds_to_the_slab_Å": {"I1–Ni(s)": [2.57], "Si2–Ni(s)": [2.25, 2.36, 2.39], "Si2–Si(s)": [2.78, 2.85], "C5–Ni(s)": [2.07], "C7–Ni(s)": [2.12], "C9–Ni(s)": [2.12], "C11–Ni(s)": [2.07]}, "own_bonds_Å": {"I1–Si2": 2.69, "Si2–C3": 1.96, "C3–C5": 1.52, "C5–C7": 1.43, "C7–C9": 1.5, "C3–C11": 1.52, "C9–C11": 1.43}, "bader_charge_e": -0.15, "bader_charges_e": {"I1": -0.33, "Si2": 1.03, "C3": -0.56, "C5": -0.12, "C7": -0.14, "C9": -0.14, "C11": -0.12}, "work_function_eV": {"clean": 4.95, "with_it": 4.4}, "d_band_centre_of_the_bonded_atoms_when_clean_eV": -1.57, "largest_move_of_a_slab_atom_Å": 0.49, "wavenumbers_cm-1": "32 51 107 131 163 206 239 247 317 339 363 399 550 635 714 744 767 768 850 899 909 940 950 1025 1033 1038 1156 1206 1256 1303 1326 2874 2933 2951 3063 3064", "poses_and_their_eV_above_it_on_the_structures_mesh": [["I to 1 Ni; Si to 3 Ni and 2 Si; C to 1 Ni (×4)", 0.0], ["I to 1 Ni; Si to 2 Ni and 1 Si; C to 1 Ni (×4)", 0.21], ["Si to 2 Ni and 1 Si; C to 1 Ni (×4)", 0.3], ["I to 1 Ni and 1 Si; Si to 2 Ni and 1 Si; C to 1 Ni (×4)", 0.36]], "structure_Å": "I1 0.00 0.00 2.63; Si2 -2.15 0.14 1.02; C3 -3.31 -1.20 1.87; H4 -3.12 -1.00 2.95; C5 -3.05 -2.68 1.64; H6 -2.18 -3.15 2.11; C7 -4.31 -3.35 1.53; H8 -4.50 -4.34 1.99; C9 -5.40 -2.32 1.53; H10 -6.37 -2.57 2.00; C11 -4.80 -1.03 1.65; H12 -5.32 -0.19 2.11; Ni(s) -0.05 -0.39 0.09; Ni(s) -2.05 0.12 -1.37; Si(s) -4.29 0.58 -0.70; Si(s) -1.50 -2.05 -0.69; Ni(s) -2.69 2.08 0.02; Ni(s) -3.15 -3.56 -0.23; Ni(s) -5.68 -1.16 -0.22"}, "run_times": ["a search for a fragment's poses with the learned potential PET-MAD (84 atoms): 642 s on 16 vCPUs (AMD EPYC).", "relaxations with a learned potential, and not DFT (84 atoms): 16 s on one shared H100.", "rev-vdW-DF2 relaxation of a slab, 6 runs (72 to 84 atoms): 23 to 160 s each on 16 vCPUs (AMD EPYC, Intel Xeon).", "rev-vdW-DF2 single point on a slab, with a search for lower electronic states, 3 runs (72 to 84 atoms): 21 to 332 s each on 16 vCPUs (AMD EPYC).", "r²SCAN+rVV10 single point on a slab, with a search for lower electronic states, 2 runs (72 to 84 atoms): 89 to 206 s each on 16 vCPUs (AMD EPYC, Intel Xeon).", "optB88-vdW single point on a slab, with a search for lower electronic states, 2 runs (72 to 84 atoms): 32 to 49 s each on 16 vCPUs (AMD EPYC).", "RPBE single point on a slab, with a search for lower electronic states, 2 runs (72 to 84 atoms): 26 to 36 s each on 16 vCPUs (AMD EPYC).", "rev-vdW-DF2 force constants of an adsorbate by finite differences in the DFT code, 2 runs (84 atoms): 414 to 1,527 s each on 16 vCPUs (AMD EPYC, Intel Xeon)."]}